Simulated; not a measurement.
{"title": "Diffusion of Hf through OsAl, by Os vacancies", "series": ["Guests in OsAl, on the Os site", "Hf in intermetallic compounds, on a host atom's site"], "method": "Plane-wave PAW DFT in our DFT code, in a neutral periodic cell of the ideal crystal, of fixed size, at 0 K, with no zero-point energy or spin–orbit coupling. The learned potential PET-MAD-S 1.6 proposed starting structures, and gives none of the values. r²SCAN relaxed them with quicker settings: a 2×2×2 k-mesh, a smearing of 0.2 eV, coarser grids, larger cores for a host's late metals, and plane waves that fade out around 390 eV. r²SCAN's energies are single points at those structures, on a 5×5×5 mesh (interpolated from a coarser one) with that cutoff at 570 eV and a search for lower electronic and magnetic states, and are extrapolated from a smearing of 0.1 eV to none. PBEsol, RPBE and optB86b-vdW gave single points on the coarse mesh, with spin only where r²SCAN has moments and with those structures stretched to each one's own lattice, and take r²SCAN's correction for the mesh.", "search": "The potential found 10 forms and tried 68 paths between them. r²SCAN then made 9 relaxations, screened the saddles that could matter by single points, and made 9 climbing-image elastic bands, from bent starts. No saddle's vibrations were calculated. The search allows one vacancy, within 5.4 Å of the guest, and at most one host atom on a wrong site, so it leaves out clusters of vacancies. This is diffusion through the perfect lattice, while in a real film grain boundaries are often much faster.", "definitions": "The migration barrier is the highest saddle of the lowest path found on which the guest can travel without end, over the defect's lowest form. The pair has to travel as a whole, so the vacancy must also get round the guest, or leave it and come back. A binding energy is positive where the two attract. The activation energies are the highest saddle over the lone guest on its site, with and without the cost of making the vacancy, and hold at low temperature while few guests are paired. But where a vacancy costs less than the binding energy, most guests on these sites are paired in equilibrium, so the one with equilibrium vacancies counts from the pair, and equals the migration barrier. Clusters aren't allowed for. A guest that prefers another sort of site has to pay that difference too. A removed host atom goes to a reservoir at either of two limits. Each is where the host meets that pure element (hexagonal close-packed Os; face-centred cubic Al) or, if that comes first, where the other element's vacancies cost nothing. Each method has its own limits, which are named as in r²SCAN. These are outer bounds, which ignore antisites, the host's other compounds and any that the guest would form. A relaxation volume is by how much the defect would swell a free crystal, and directions are on the conventional cell's three axes.", "known_errors": "Against measurements, the main method's activation energies with equilibrium vacancies, taken at a pure element's chemical potential or midway between the two and not at these records' narrower limits, were 51% off on average (2.25 eV, and at worst 101% too high, for Mo in MoSi₂) for 10 cases in TiC, ZrC, NbC, NiAl, MoSi₂, TiSi₂, CoSi₂ and TiN, and 9 were too high. That misses our mark for the values. The other functionals erred alike. The cell's size and the search's limits explain a part. The rest, which wasn't tested, is probably that real samples are off stoichiometry, and diffuse by clusters of defects or along boundaries. So diffusion in a real film may be many decades faster. The barrier wasn't checked apart from the other terms. In tests, a final mesh 1.6 times as dense moved 9 barriers by 0.01 eV on average (0.4% of their size, and 0.03 eV at most), and 21 vacancies' formation energies by 0.03 eV on average (1.4% of their size, and 0.13 eV at most). Cells of twice the size moved 14 barriers by 0.09 eV on average (3.0% of their size, and 0.39 eV at most), and 12 vacancies' formation energies by 0.07 eV on average (2.3% of their size, and 0.29 eV at most). VASP in our DFT code's place moved 7 barriers by 0.01 eV on average (0.3% of their size, and 0.02 eV at most), and 4 vacancies' formation energies by 0.01 eV on average (0.3% of their size, and 0.02 eV at most). The search can miss a lower path or form. Of 53 routes that a test searched again, twice as hard and with other potentials, 4 ended with a saddle or a resting form over 0.1 eV lower, and 2 with one that much higher, by up to 23% of the barrier. Binding energies are less sure in proportion. The denser mesh moved 7 of them by 0.03 eV on average (9% of their size, and 0.06 eV at most), and the larger cells moved 10 by 0.04 eV (10%, and 0.14 eV at most).", "doubts": ["Some of these results are doubtful; see the notes after them."], "host": {"name": "OsAl", "structure": "CsCl type", "space_group": "Pm-3m (221)", "r²SCAN lattice constants, Å": [2.998, 2.998, 2.998], "r²SCAN bulk modulus, GPa": 253, "supercell": "108 sites, at least 12.72 Å from their images", "formation energy, eV per atom": {"r²SCAN": -0.44, "PBEsol": -0.35, "RPBE": -0.36, "optB86b-vdW": -0.37}, "r²SCAN mean Bader charges, e": {"Os": -2.29, "Al": 2.29}, "r²SCAN chemical potentials, in eV from the pure elements'": {"Os-rich": {"Os": 0.0, "Al": -0.89}, "Al-rich": {"Os": -0.89, "Al": 0.0}}}, "values": {"migration barrier, eV": {"PBEsol": 3.5, "RPBE": 3.21, "optB86b-vdW": 3.28}, "vacancy's formation energy, eV": {"against pure Os": {"r²SCAN": 1.46, "PBEsol": 1.39, "RPBE": 1.25, "optB86b-vdW": 1.36}, "Os-rich": {"r²SCAN": 1.46, "PBEsol": 1.39, "RPBE": 1.25, "optB86b-vdW": 1.36}, "Al-rich": {"r²SCAN": 0.57, "PBEsol": 0.69, "RPBE": 0.53, "optB86b-vdW": 0.63}}, "activation energy with equilibrium vacancies, eV": {"Os-rich": {"PBEsol": 4.35, "RPBE": 3.95, "optB86b-vdW": 4.12}, "Al-rich": {"PBEsol": 3.64, "RPBE": 3.22, "optB86b-vdW": 3.39}}, "r²SCAN binding energy of a pair 5.19 Å apart, partly with the quicker settings, eV": 0.03, "the path's highest hop that moves the guest": {"note": "Only converged hops that the travel needs count here, and not any that merely lead to its start, so the printed path can have a higher one.", "in which": "an atom of Al moves 2.6 Å and the guest moves 2.46 Å", "its top over the lowest pair, eV": {"r²SCAN": 1.97, "PBEsol": 1.87, "RPBE": 1.77, "optB86b-vdW": 1.82}}, "directions": "That barrier is for travel in all three dimensions."}, "rates": {"about": "Each is log₁₀ of a rate in s⁻¹, as ν exp(−E/kT) with that functional's energy. ν is 2.8 THz, the frequency in a sine-shaped well of the limiting hop's r²SCAN height, length and mass. That leaves out the entropy and the number of equivalent hops, which can add two or more decades, and an error of 0.1 eV is 0.75 decades at 400 °C.", "one pair's passages over the highest saddle": {"100 °C": {"r²SCAN": -33.5, "PBEsol": -34.8, "RPBE": -30.9, "optB86b-vdW": -31.8}, "400 °C": {"r²SCAN": -13.0, "PBEsol": -13.8, "RPBE": -11.6, "optB86b-vdW": -12.1}, "800 °C": {"r²SCAN": -3.5, "PBEsol": -4.0, "RPBE": -2.6, "optB86b-vdW": -2.9}}}, "the lowest form, in r²SCAN": {"form": "The guest is on a site of Al, 0.12 Å from its centre. Empty or shared site: Os (2.5 Å from the guest). An atom of Al (2.8 Å from the guest) stands on a site of Os.", "guest's nearest atoms' distances, Å": {"Os": [2.63, 2.67, 2.67, 2.68, 2.68, 2.73], "Al": [2.94, 2.94, 2.98, 3.04, 3.11, 3.11]}, "guest's Bader charge, e": 1.59, "guest's Bader volume, Å³": 12.2, "guest's moment, μB": 0.0, "relaxation volume, Å³": 7.5, "atoms around the guest (x y z from it, Å)": "Os -1.47 -1.61 -1.47; Os -1.45 1.51 1.65; Os 1.65 1.51 -1.46; Os -1.47 -1.58 1.60; Os 1.60 -1.58 -1.47; Os 1.60 -1.53 1.60; Al 1.65 1.53 1.65; Al 0.08 -0.05 -2.94; Al -2.94 -0.05 0.08; Al 0.01 2.98 0.01; Al 0.08 -3.04 0.09; Al 0.02 -0.11 3.10; Al 3.10 -0.11 0.03"}, "the highest saddle, in r²SCAN": {"on a hop in which": "an atom of Os moves 3.04 Å", "that atom's nearest atoms' distances, Å": {"Al": [2.4, 2.4, 2.41, 2.41]}, "guest's nearest atoms' distances, Å": {"Al": [2.76, 2.76, 2.77, 2.77, 2.77, 2.77, 2.8, 2.8], "Os": [2.83, 2.84, 2.89, 2.95, 2.95, 3.37]}, "guest's Bader charge, e": 1.36, "guest's Bader volume, Å³": 13.4, "guest's moment, μB": 0.0, "relaxation volume, Å³": 11.7, "atoms around the guest (x y z from it, Å)": "Al 1.62 1.60 1.55; Al -1.62 1.60 1.55; Al 1.77 1.59 -1.42; Al -1.77 1.59 -1.42; Al -1.59 -1.63 1.58; Al 1.59 -1.63 1.58; Al -1.62 -1.58 -1.65; Al 1.62 -1.58 -1.65; Os 0.00 0.01 2.83; Os 0.00 -2.83 -0.08; Os 0.00 2.89 -0.03; Os -2.95 -0.05 0.00; Os 2.95 -0.05 0.00; Os 0.00 1.47 -3.03"}, "path": {"about": "Energies here are r²SCAN's with the quicker settings, over form A, which is the lowest with the final ones. These hops can be repeated without end, and each round advances the guest by 2.12 Å along [1 -1 0] on average.", "forms": {"A": {"energy, eV": 0.0, "form": "The guest is on a site of Al, 0.12 Å from its centre. Empty or shared site: Os (2.5 Å from the guest). An atom of Al (2.8 Å from the guest) stands on a site of Os."}, "B": {"energy, eV": -0.04, "form": "The guest is on a site of Al, 0.09 Å from its centre. Empty or shared site: Os (2.5 Å from the guest). An atom of Al (2.8 Å from the guest) stands on a site of Os."}, "C": {"energy, eV": 0.6, "form": "The guest is on a site of Os, 0.12 Å from its centre. Empty site: Os (3.1 Å from the guest)."}, "D": {"energy, eV": 0.54, "form": "The guest is on a site of Os, 0.02 Å from its centre. Empty site: Os (4.2 Å from the guest)."}}, "hops": [{"from": "B", "to": "C", "in which": "an atom of Al moves 2.88 Å and the guest moves 2.59 Å", "top, eV": 2.78}, {"from": "C", "to": "D", "in which": "an atom of Os moves 3.04 Å", "top, eV": 3.33}, {"from": "D", "to": "A", "in which": "an atom of Al moves 2.6 Å and the guest moves 2.46 Å", "top, eV": 2.0}, {"from": "A", "to": "A", "in which": "an atom of Al moves 2.58 Å and an atom of Al moves 2.58 Å", "top, eV": 1.71}, {"from": "A", "to": "D", "in which": "an atom of Al moves 2.6 Å and the guest moves 2.46 Å", "top, eV": 2.0}, {"from": "D", "to": "C", "in which": "an atom of Os moves 3.04 Å", "top, eV": 3.33}, {"from": "C", "to": "B", "in which": "an atom of Al moves 2.88 Å and the guest moves 2.59 Å", "top, eV": 2.78}]}, "notes_on_the_results": {"doubts": ["A host atom's hop limits the path, and atoms can take wrong sites well under its top. Cycles with two host atoms on wrong sites weren't tried, so the barrier is an upper bound.", "The host's atoms are arranged otherwise in the lowest pair than round the lone vacancy. The other methods take r²SCAN's choice for each, which may itself make their binding energies differ."]}, "run_times": ["r²SCAN relaxation of the perfect supercell, in our DFT code (108 atoms): 31 s on 16 vCPUs (AMD EPYC).", "r²SCAN single points at the full cutoff, on the fine mesh with a search for lower electronic states, and on the coarse mesh, in our DFT code, 7 runs (107 to 108 atoms): 37 to 66 s each on one H100.", "single points in PBEsol, RPBE, optB86b-vdW, in our DFT code, 4 runs (107 to 108 atoms): 16 to 44 s each on one H100.", "relaxations of a reference crystal or molecule in each functional, in our DFT code, 8 runs (1 to 2 atoms): 6 to 38 s each on 8 vCPUs (AMD EPYC).", "a search for forms and paths with the learned potential PET-MAD-S 1.6, which only proposes structures (107 atoms): 1,277 s on 8 vCPUs (AMD EPYC).", "a stretch of the search for the lowest path, which is many r²SCAN relaxations and elastic bands, in our DFT code (107 atoms): 150 s on one H100.", "a search for single sites' forms with the learned potential PET-MAD-S 1.6, which only proposes structures, 2 runs (107 to 108 atoms): 65 to 306 s each on 4 vCPUs (AMD EPYC, Intel Xeon).", "r²SCAN relaxations of one site, in our DFT code, 2 runs (107 to 108 atoms): 28 to 50 s each on 8 vCPUs (AMD EPYC, AMD EPYC 9755)."]}